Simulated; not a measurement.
{"material": "amorphous SiO₂/largely crystalline HfO₂ with an oxide layer of 50% Ba and 50% Th", "family": "dipole layers between amorphous silica and largely crystalline hafnia", "design": {"dopant": "Ba", "codopant": "Th", "share": 50}, "added_cations_1e14_per_cm2": {"Ba": 3.63, "Th": 3.63}, "method": "Learned potentials made this structure. NEP89 quenched the two films, and PET-MAD relaxed them, and then, with every mass set to 25 u, melted the middle of the stack at 5000 K, held it at 3200 K for 4.5 ps, cooled it to 1400 K in 9 ps and then to 100 K, and relaxed it. r²SCAN at 500 eV (PAW, Γ point, dipole correction) then relaxed it for up to 12 steps, towards 0.12 eV/Å. Atoms tagged 0 stayed where the potentials put them, and those tagged 2 moved as one body. The undoped stacks' and crystalline oxides' values were calculated beforehand in the DFT code, with the same PAW files. A threshold shift is the vacuum step of a blank, which is the same stack with a layer of HfO₂, less this stack's.", "check_against_measurements": "This method missed its check: for six elements, differences between mean shifts were 0.32 V off, where 0.25 was allowed and predicting no change gives 0.44. That supports a large change's direction, and not its size. The other quantities are unchecked. No measured shift was compared for Ba. No measured shift was compared for Th.", "limits": "There is no silicon channel, gate metal or fixed charge, and the layer was put at the interface by hand. The potentials have no explicit long-range electrostatics. PET-MAD's energies favour large dipoles more than r²SCAN's do, so it probably exaggerates differences between layers. The slab's free faces can set its gap. The melt's height is fixed by an assumed volume for each oxide, which the added thickness mostly repeats.", "note": "This is one small glass. Its step scatters from glass to glass by 0.6 to 1.2 V, depending on the layer, so only the mean of many is a prediction. A state's shares are as the DFT code divides it among the atoms, and another division would give other shares.", "zero_of_the_shifts": "The blank only adds HfO₂ to HfO₂, which should shift nothing, yet its vacuum step lies 0.26 ± 0.05 V from that of the stack with no layer, for an unknown cause. So the zero of these shifts is unsure by about that much, and those from the blank were mostly more negative than the measured ones.", "threshold_shift_of_all_cells_V": {"mean": -1.018, "standard_error": 0.074, "cells": 128, "mean_from_the_stack_with_no_layer": -0.753}, "r2SCAN": {"vacuum_step_hafnia_less_silica_eV": -0.426, "slab_gap_eV": 4.266, "highest_filled_state_shares": {"Si": 0.0, "O": 0.95, "Hf": 0.04, "Ba": 0.0, "Th": 0.01}, "lowest_empty_state_shares": {"Si": 0.09, "O": 0.57, "Hf": 0.03, "Ba": 0.18, "Th": 0.13}, "threshold_shift_V": -1.2, "largest_force_left_eV_per_angstrom": 0.071, "dopants": {"Ba": {"effective_coordination_number": 6.01, "oxygen_bond_angstrom": 2.7, "share_of_its_oxygens_on_Si": 0.64, "share_of_its_oxygens_on_Hf": 0.52}, "Th": {"effective_coordination_number": 6.17, "oxygen_bond_angstrom": 2.375, "share_of_its_oxygens_on_Si": 0.43, "share_of_its_oxygens_on_Hf": 0.57}}, "Si_O_Si_bridges": 41, "oxygens_on_one_Si": 14, "O_O_bonds": 0}, "structure_from_the_learned_potentials": {"cell_angstrom": [10.5, 10.5, 30.0], "elements": "Si Si O O Si O O Si O Si Si Si O O O O Si Si O O O O Si O O O O O Si O Si O O O O O Si O Si O Si O O O O O O O O O Si O Si Si Si Si O Si O O O O O Si Si O O O O O O Si O O O O O O Hf O O O O O Hf O O Hf O Hf O O Hf O O O Hf Hf O Hf Hf O O Hf O O O O Hf Hf O Hf Hf Hf O O O O Hf O O O O O O O Hf O Hf Hf O O Hf O O O O Hf Hf Hf O Hf O O O O Ba O O Th O O Ba Th O Th O O O Ba O Ba Th O", "tags": "10011110111001011101001010100101101010011100011111101000111000010011101011221221211222222111112112122221121222212121111222111111212221212121112211111111111111111111", "positions_angstrom": [[6.784, 3.99, 15.85], [10.06, 7.42, 6.458], [2.42, 7.739, 7.596], [3.712, 8.031, 9.902], [2.623, 0.882, 14.61], [0.673, 3.249, 9.8], [6.686, 3.752, 10.73], [6.4, 3.985, 7.004], [6.97, 0.691, 11.131], [3.149, 1.762, 11.721], [0.365, 3.031, 14.34], [7.18, 6.887, 6.151], [9.618, 8.591, 7.51], [6.081, 0.592, 13.411], [2.889, 2.609, 8.52], [0.706, 9.602, 10.25], [0.807, 3.477, 11.402], [7.911, 3.777, 9.656], [6.654, 5.325, 6.062], [0.508, 5.046, 11.693], [2.307, 5.9, 5.8], [6.117, 7.909, 5.421], [5.142, 3.802, 11.275], [0.992, 3.598, 6.994], [4.222, 4.456, 10.098], [8.722, 7.001, 5.592], [10.34, 7.316, 10.94], [6.251, 1.048, 8.568], [8.091, 9.01, 7.874], [4.647, 2.228, 11.36], [3.432, 8.661, 8.446], [2.327, 1.008, 10.588], [3.023, 0.88, 13.041], [0.709, 1.144, 8.442], [8.501, 6.084, 12.439], [4.889, 4.062, 7.574], [9.622, 5.908, 11.324], [2.571, 5.163, 8.275], [4.986, 8.916, 6.046], [2.243, 8.277, 11.96], [1.593, 0.167, 9.423], [10.45, 9.078, 12.955], [0.806, 8.001, 5.554], [0.138, 6.085, 7.219], [6.625, 2.439, 6.423], [9.664, 2.376, 15.168], [8.392, 2.183, 9.615], [8.073, 3.706, 16.861], [0.009, 2.714, 12.655], [8.986, 4.864, 10.192], [3.849, 8.372, 11.491], [2.778, 10.134, 8.439], [0.63, 8.62, 11.581], [1.266, 2.675, 8.329], [3.678, 4.028, 8.64], [6.469, 0.862, 6.943], [4.612, 7.33, 12.442], [6.168, 10.151, 12.118], [0.467, 4.632, 14.539], [7.447, 4.266, 8.203], [7.717, 10.283, 6.887], [4.834, 8.659, 7.652], [3.55, 8.438, 5.359], [7.474, 0.789, 9.618], [1.484, 5.181, 7.049], [7.299, 7.582, 7.637], [2.355, 3.221, 11.872], [8.078, 9.795, 9.311], [1.833, 2.368, 14.748], [5.354, 0.035, 6.018], [4.675, 9.787, 11.537], [2.321, 7.546, 5.981], [0.183, 6.342, 19.623], [10.213, 0.376, 17.361], [3.518, 4.288, 24.59], [5.964, 7.782, 24.637], [7.562, 0.782, 21.017], [6.283, 6.03, 22.825], [7.4, 0.782, 23.105], [2.327, 9.655, 18.751], [3.562, 6.027, 22.629], [0.031, 9.055, 19.569], [2.711, 7.802, 20.799], [8.817, 9.53, 22.628], [7.401, 4.281, 23.111], [8.771, 7.782, 24.586], [3.517, 0.783, 24.58], [2.152, 7.779, 23.107], [5.958, 0.778, 24.63], [6.249, 0.688, 19.308], [4.819, 0.835, 20.833], [8.234, 0.199, 15.441], [8.857, 9.577, 20.51], [7.701, 2.266, 18.954], [8.765, 0.784, 24.582], [6.393, 2.577, 15.202], [1.009, 4.269, 19.288], [10.065, 6.03, 24.214], [10.096, 4.201, 20.73], [2.152, 4.281, 23.111], [4.817, 9.528, 24.209], [6.282, 2.532, 22.823], [1.037, 9.531, 22.827], [8.991, 2.493, 20.496], [5.605, 4.67, 16.734], [5.962, 4.277, 24.641], [10.099, 0.794, 20.661], [8.811, 2.535, 22.629], [4.814, 6.029, 24.217], [2.148, 0.782, 23.11], [3.562, 2.538, 22.631], [8.925, 5.957, 20.475], [7.403, 7.78, 23.111], [3.685, 2.485, 20.472], [1.033, 6.03, 22.82], [7.788, 9.816, 18.912], [6.594, 0.819, 17.224], [8.003, 7.742, 20.943], [0.869, 0.706, 19.109], [8.769, 4.288, 24.587], [3.565, 9.528, 22.625], [1.032, 2.531, 22.82], [4.968, 2.386, 18.81], [5.077, 9.494, 19.144], [2.328, 4.269, 20.943], [2.242, 2.479, 18.956], [1.332, 7.749, 18.734], [2.271, 0.755, 20.899], [10.064, 9.529, 24.216], [3.702, 5.916, 20.461], [0.714, 7.778, 24.637], [0.708, 0.782, 24.638], [4.814, 2.53, 24.216], [5.304, 6.339, 19.408], [0.712, 4.278, 24.637], [7.632, 4.302, 20.928], [3.521, 7.781, 24.579], [3.573, 9.69, 20.416], [10.063, 2.531, 24.214], [6.004, 0.273, 15.388], [2.541, 5.898, 18.815], [8.615, 1.596, 16.974], [6.288, 9.529, 22.817], [8.811, 6.032, 22.628], [5.077, 4.513, 12.682], [4.8, 4.169, 20.667], [7.73, 2.635, 13.058], [0.46, 7.637, 16.916], [7.421, 5.073, 14.822], [6.891, 7.142, 13.704], [10.244, 2.539, 18.815], [1.609, 10.241, 15.035], [6.498, 7.925, 17.787], [6.359, 4.322, 18.98], [7.06, 8.845, 12.361], [10.099, 9.36, 15.305], [5.994, 8.773, 15.228], [8.736, 7.49, 15.212], [0.714, 4.592, 17.319], [2.772, 5.675, 13.045], [3.972, 0.916, 15.501], [3.418, 3.255, 16.788], [9.65, 5.606, 16.307], [8.191, 5.866, 18.575]]}, "structure_after_r2SCAN": {"cell_angstrom": [10.5, 10.5, 30.0], "elements": "Si Si O O Si O O Si O Si Si Si O O O O Si Si O O O O Si O O O O O Si O Si O O O O O Si O Si O Si O O O O O O O O O Si O Si Si Si Si O Si O O O O O Si Si O O O O O O Si O O O O O O Hf O O O O O Hf O O Hf O Hf O O Hf O O O Hf Hf O Hf Hf O O Hf O O O O Hf Hf O Hf Hf Hf O O O O Hf O O O O O O O Hf O Hf Hf O O Hf O O O O Hf Hf Hf O Hf O O O O Ba O O Th O O Ba Th O Th O O O Ba O Ba Th O", "tags": "10011110111001011101001010100101101010011100011111101000111000010011101011221221211222222111112112122221121222212121111222111111212221212121112211111111111111111111", "positions_angstrom": [[6.474, 3.789, 15.655], [10.06, 7.42, 6.458], [2.42, 7.739, 7.596], [3.636, 7.94, 9.862], [2.452, 0.603, 14.523], [0.685, 3.259, 9.794], [6.671, 3.733, 10.75], [6.4, 3.985, 7.004], [6.87, 0.588, 11.089], [3.12, 1.756, 11.753], [0.27, 2.905, 14.268], [7.18, 6.887, 6.151], [9.618, 8.591, 7.51], [5.955, 0.357, 13.322], [2.889, 2.609, 8.52], [0.669, 9.614, 10.205], [0.783, 3.466, 11.403], [7.884, 3.753, 9.668], [6.654, 5.325, 6.062], [0.488, 5.039, 11.691], [2.307, 5.9, 5.8], [6.117, 7.909, 5.421], [5.129, 3.844, 11.311], [0.992, 3.598, 6.994], [4.217, 4.433, 10.097], [8.722, 7.001, 5.592], [10.274, 7.271, 10.79], [6.251, 1.048, 8.568], [8.091, 9.01, 7.874], [4.627, 2.28, 11.495], [3.432, 8.661, 8.446], [2.339, 1.041, 10.559], [2.955, 0.77, 12.99], [0.709, 1.144, 8.442], [8.488, 6.038, 12.39], [4.889, 4.062, 7.574], [9.602, 5.872, 11.274], [2.571, 5.163, 8.275], [4.986, 8.916, 6.046], [2.108, 8.234, 11.9], [1.593, 0.176, 9.424], [10.242, 8.998, 12.813], [0.806, 8.001, 5.554], [0.138, 6.085, 7.219], [6.625, 2.439, 6.423], [9.5, 2.392, 15.104], [8.362, 2.154, 9.647], [7.694, 3.411, 16.717], [-0.069, 2.648, 12.58], [8.986, 4.826, 10.148], [3.709, 8.315, 11.446], [2.778, 10.134, 8.439], [0.514, 8.577, 11.482], [1.266, 2.675, 8.329], [3.678, 4.028, 8.64], [6.469, 0.862, 6.943], [4.446, 7.31, 12.439], [6.06, 9.977, 12.0], [0.505, 4.488, 14.469], [7.447, 4.266, 8.203], [7.717, 10.283, 6.887], [4.834, 8.659, 7.652], [3.55, 8.438, 5.359], [7.456, 0.764, 9.623], [1.484, 5.181, 7.049], [7.299, 7.582, 7.637], [2.312, 3.207, 11.936], [8.084, 9.785, 9.303], [1.622, 2.063, 14.706], [5.354, 0.035, 6.018], [4.556, 9.718, 11.404], [2.321, 7.546, 5.981], [-0.042, 6.015, 19.482], [10.033, 0.041, 17.122], [3.263, 3.926, 24.388], [5.708, 7.42, 24.435], [7.316, 0.419, 20.817], [6.028, 5.668, 22.623], [7.145, 0.42, 22.903], [2.099, 9.301, 18.552], [3.307, 5.665, 22.427], [-0.211, 8.723, 19.348], [2.465, 7.448, 20.574], [8.562, 9.168, 22.426], [7.146, 3.92, 22.909], [8.516, 7.421, 24.384], [3.262, 0.421, 24.378], [1.896, 7.418, 22.905], [5.703, 0.416, 24.428], [6.007, 0.36, 19.112], [4.578, 0.498, 20.632], [8.091, 0.129, 15.219], [8.616, 9.226, 20.306], [7.427, 1.98, 18.816], [8.51, 0.422, 24.38], [5.98, 2.425, 14.983], [0.76, 3.921, 19.101], [9.81, 5.668, 24.012], [9.851, 3.83, 20.52], [1.897, 3.92, 22.909], [4.561, 9.166, 24.007], [6.027, 2.17, 22.621], [0.782, 9.169, 22.625], [8.738, 2.136, 20.319], [5.326, 4.542, 16.535], [5.707, 3.915, 24.439], [9.862, 0.448, 20.456], [8.555, 2.174, 22.427], [4.559, 5.667, 24.015], [1.893, 0.42, 22.908], [3.306, 2.176, 22.429], [8.69, 5.612, 20.29], [7.148, 7.418, 22.909], [3.433, 2.141, 20.268], [0.778, 5.668, 22.618], [7.563, 9.492, 18.704], [6.456, 0.579, 17.055], [7.762, 7.393, 20.734], [0.636, 0.339, 18.911], [8.514, 3.926, 24.385], [3.31, 9.166, 22.423], [0.776, 2.169, 22.618], [4.706, 2.06, 18.598], [4.847, 9.171, 18.926], [2.08, 3.914, 20.754], [1.955, 2.144, 18.768], [1.106, 7.4, 18.563], [2.033, 0.394, 20.687], [9.809, 9.168, 24.014], [3.452, 5.561, 20.27], [0.458, 7.416, 24.435], [0.452, 0.42, 24.436], [4.558, 2.169, 24.014], [5.048, 6.013, 19.235], [0.457, 3.916, 24.435], [7.383, 3.97, 20.728], [3.266, 7.419, 24.377], [3.345, 9.342, 20.209], [9.808, 2.169, 24.012], [5.786, 0.039, 15.268], [2.301, 5.499, 18.609], [8.451, 1.393, 16.886], [6.032, 9.167, 22.615], [8.556, 5.67, 22.426], [5.093, 4.684, 12.648], [4.559, 3.82, 20.472], [7.662, 2.309, 13.059], [0.275, 7.295, 16.731], [7.245, 4.844, 14.686], [6.705, 6.923, 13.534], [9.927, 2.149, 18.558], [1.475, 9.897, 14.828], [6.272, 7.576, 17.592], [6.108, 3.998, 18.787], [6.917, 8.643, 12.164], [9.882, 9.14, 15.178], [5.81, 8.551, 15.093], [8.484, 7.278, 15.137], [0.402, 4.258, 17.169], [2.659, 5.697, 13.22], [3.768, 0.62, 15.465], [3.166, 3.037, 16.631], [9.38, 5.335, 16.172], [7.959, 5.532, 18.39]]}, "run_times": ["melt and quench of 2 cells with the learned potential PET-MAD, 64 runs (164 atoms): 2,105 to 6,146 s each on 4 vCPUs (AMD EPYC, Intel Xeon).", "r²SCAN relaxation, 128 runs (164 atoms): 163 to 2,644 s each on 16 vCPUs (AMD EPYC, Intel Xeon).", "HSE06 single point, 4 runs (164 atoms): 470 to 730 s each on 16 vCPUs (AMD EPYC, Intel Xeon)."]}